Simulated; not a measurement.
{"formula": "V3Ru", "space_group": "Cmcm", "property": "Bader charges", "method": {"name": "r²SCAN, with Bader's analysis of the density", "program": "our DFT code", "known_error": "In our tests on over 100 crystals, our DFT code's and VASP's mean charges of an element differed by 0.01 e in the median, and by about 0.3 e at most, in perchlorates, where our DFT code's match a calculation with all the electrons."}, "notes": ["Sites are numbered by element in the order of the structure's list, and are given only where an element's atoms differ by 0.05 e or more.", "A Bader charge is not an oxidation state: in a salt it's usually smaller, and in an alloy it also counts how the atoms share the space.", "Our own script averages the atoms' charges, and gives any maximum of the density on a bond between two like atoms of a non-metal or metalloid to those atoms.", "Electrons between the atoms, as in an electride, count as an atom's unless the density has a maximum there."], "structure": {"cell": {"a": 5.965, "b": 8.395, "c": 4.204}, "sites": [["V", "4c", 0, 0.1216, 0.25], ["V", "8g", 0.2463, 0.8753, 0.25], ["Ru", "4c", 0, 0.6266, 0.25]], "relaxed_in": "r²SCAN", "starting_structure": "a calculated one from the Open Quantum Materials Database"}, "values": {"mean_charges_e": {"V": 0.54, "Ru": -1.62}, "charges_of_unlike_sites_e": {"V1": 0.32, "V2": 0.65}, "mean_basin_volumes_Å3": {"V": 11.1, "Ru": 19.3}}, "ground_state": {"method": "r²SCAN", "program": "our DFT code", "energy_above_hull_meV_per_atom": 0, "magnetic_order": "none"}, "run_times": {"this_property": ["Our DFT code, r²SCAN single point with Bader charges (8 atoms, 900 k-points): 34 s on 4 vCPUs (AMD EPYC)."]}}